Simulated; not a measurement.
{"formula": "Y3MgIn3Te8", "space_group": "R-3m", "property": "relaxed structure and formation energy", "method": {"name": "r²SCAN+rVV10", "program": "dft"}, "notes": ["A learned potential took the relaxation's first steps, and DFT finished it. No distortion of lower symmetry was looked for, except any that an order of spins or orbitals brings, so the crystal may be unstable against one.", "The values with spin–orbit coupling rest on a further run, with no atom moved. All the others leave it out.", "The hull is built from a list of measured and predicted phases of these elements, in the same method. Most of those were relaxed by a learned potential and then loosely by DFT, which in a few left the potential's cell as it was.", "In our tests the cohesive energies of 22 transition metals missed by 0.4 eV per atom on average, and a compound carries its elements' errors in proportion.", "The states at the Fermi level are averaged over about 0.1 eV.", "A label such as Te1 counts that element's sites, in the structure's order.", "Our list of phases has no other structure of this formula, so none was compared."], "structure": {"cell": {"a": 8.65, "c": 22.499}, "sites": [["Y", "9d", 0.5, 0, 0.5], ["Mg", "3b", 0, 0, 0.5], ["In", "9e", 0.5, 0, 0], ["Te", "6c", 0, 0, 0.2467], ["Te", "18h", 0.163, 0.837, 0.577]], "relaxed_in": "r²SCAN+rVV10", "before_relaxation": {"source": "a calculated one from the Alexandria database", "space_group": "R-3m", "cell": {"a": 8.745, "c": 22.914}, "sites": [["Y", "9d", 0.5, 0, 0.5], ["Mg", "3b", 0, 0, 0.5], ["In", "9e", 0.5, 0, 0], ["Te", "6c", 0, 0, 0.2449], ["Te", "18h", 0.1621, 0.8379, 0.5751]]}}, "values": {"formation_energy_eV_per_atom": -1.012, "energy_above_hull_meV_per_atom": 114, "cohesive_energy_eV_per_atom": 3.87, "band_gap_eV": 0.0, "states_at_fermi_level_per_eV_per_atom": 0.45, "unenhanced_sommerfeld_coefficient_mJ_per_K2_per_mol_of_atoms": 1.05, "density_g_per_cm3": 5.66, "volume_Å3_per_atom": 32.4, "magnetic_order": "none", "formation_energy_with_spin_orbit_eV_per_atom": -1.005, "band_gap_with_spin_orbit_eV": 0.0, "states_at_fermi_level_with_spin_orbit_per_eV_per_atom": 0.44, "dimensions_of_bonding": 3, "is_polar": false, "nearest_neighbours_Å": {"Mg–Te": 2.99, "Y–Te": 3.06, "In–Te": 3.17}, "neighbours": {"Y": "6 Te (4 at 3.06 and 2 at 3.08 Å) [YTe₆ octahedron]", "Mg": "6 Te at 2.99 Å [MgTe₆ octahedron]", "In": "6 Te (2 at 3.17 and 4 at 3.19 Å) [InTe₆ octahedron, angles 83 to 97°]", "Te1": "3 Y at 3.08 Å and 3 In at 3.17 Å", "Te2": "1 Mg at 2.99 Å, 2 Y at 3.06 Å and 2 In at 3.19 Å"}, "lowest_mixture_of_other_formulas": [{"formula": "Y2Te3", "space_group": "Fddd", "share_of_atoms": 0.5, "formation_energy_eV_per_atom": -1.685, "structure_is_from": "the Materials Project"}, {"formula": "In4Te3", "space_group": "Pnnm", "share_of_atoms": 0.233, "formation_energy_eV_per_atom": -0.377, "structure_is_from": "the Materials Project"}, {"formula": "InTe", "space_group": "R3m", "share_of_atoms": 0.133, "formation_energy_eV_per_atom": -0.439, "structure_is_by_analogy": true}, {"formula": "MgTe", "space_group": "P6_3mc", "share_of_atoms": 0.133, "formation_energy_eV_per_atom": -1.029, "structure_is_from": "the Materials Project"}], "energy_above_that_mixture_meV_per_atom": 114}, "notes_on_the_results": {"notes": ["Through its 6 Te, Y shares edges with 4 Y, 2 Mg and 4 In, and corners with 6 In. Through its 6 Te, Mg shares edges with 6 Y and 6 In. Through its 6 Te, In shares edges with 4 Y, 2 Mg and 4 In, and corners with 6 Y.", "The formation energy is relative to hcp Y (ferromagnetic in r²SCAN+rVV10, unlike the real metal; the moments lower that metal by about 40 meV per Y atom), hcp Mg, fcc In and trigonal Te.", "No lower state came from starting with parallel or opposed spins."], "on_the_method": {"known_error": "On compounds with a large volume per atom in our tests, it missed measured formation enthalpies by 0.06 eV per atom and volumes by 1.7% on average. Its competing phases and elements may have used any of our builds. Put on one zero, their energies agreed within 0.13 meV per atom in nine of ten, but about one magnetic run in fifty ended in another state."}}, "run_times": {"relaxation_and_ground_state": ["The learned potential PET-MAD, first guess at the structure, which DFT may not use (15 atoms): 11 s on 4 vCPUs (Intel Xeon).", "r²SCAN+rVV10 single point, 2 runs (15 atoms): 12 s (4×4×4 k-mesh, light settings) and 18 s (25 k-points, spin-polarised) on 4 vCPUs (Intel Xeon).", "r²SCAN+rVV10 single point, 8 runs: from 7 s (15 atoms, 4×4×4 k-mesh, spin-polarised, light settings) to 40 s (30 atoms, 32 k-points, spin-polarised, light settings) on 16 vCPUs (Intel Xeon), summing to 2.3 min.", "r²SCAN+rVV10 relaxation (15 atoms, 108 k-points, 5 steps): 15 s on 16 vCPUs (Intel Xeon).", "r²SCAN+rVV10 single point with band energies (15 atoms, 98 k-points, bands at 60 k-points): 15 s on 16 vCPUs (Intel Xeon).", "r²SCAN+rVV10 single point with density of states (15 atoms, 50 k-points, 400-point k-mesh for the density of states): 9 s on 16 vCPUs (Intel Xeon).", "r²SCAN+rVV10+SOC single point with density of states (15 atoms, 50 k-points, 400-point k-mesh for the density of states): 25 s on 16 vCPUs (Intel Xeon).", "Together these used 57 vCPU-minutes."]}}